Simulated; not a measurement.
{"formula": "Ru2InSi", "space_group": "P4/mmm", "property": "optical response and colour of a metal", "method": {"name": "r²SCAN", "program": "dft", "known_error": "In our tests on 21 metals, its reflectance near 633 nm missed the measured one by 4 percentage points in the median, but by 19 to 28 in copper, TiN and AuAl₂, and in an earlier test by 38 in VN."}, "notes": ["The spectrum is that of independent particles, without local fields or spin–orbit coupling. The free electrons' damping isn't calculated, but taken as 0.1 eV. The transitions between bands are smeared by 0.1 eV, and their lifetimes, which would smooth peaks and dips, are left out.", "A reflectance is a flat surface's at normal incidence, and the colour is that of its mirror reflection in daylight. They and ε are means over polarisations. The film is free-standing and has that mean ε, and the sunlight is AM1.5G. The sphere is far smaller than the wavelength, and a value for a range is a mean over photon energy. The dip is the lowest clear local minimum from 390 to 750 nm, and its place is only rough.", "The lowest plasmon is taken as the first energy at which ε₁ rises through zero with an ε₂ under 2, or under 5 if that zero is sharp. The strongest peak of energy loss can lie far higher. Over 8 eV ε₁ often grazes zero, so the plasmon can be many eV wide, and another zero could have counted. Its energy hasn't been tested against measurement."], "values": {"unscreened_plasma_energy_of_free_electrons_eV": 5.83, "least_unscreened_plasma_energy_over_polarisations_eV": 4.9, "polarisation_of_plasmon_and_onset": "across c", "lowest_plasmon_eV": 20.55, "interband_onset_eV": null, "reflectance_percent": {"450 nm": 47, "550 nm": 47, "633 nm": 41, "650 nm": 40}, "permittivity_at_633_nm": {"ε1": 7.8, "ε2": 14}, "dip_in_reflectance": {"wavelength_nm": 720, "reflectance_percent": 38}, "interband_ε2": {"0.5 eV": 30, "0.75 eV": 12, "1 eV": 8.7, "1.25 eV": 7.5, "1.5 eV": 9.1, "2 eV": 14, "3 eV": 13, "5 eV": 6.9}, "colour_CIELAB": {"L*": 73, "a*": -3, "b*": -1, "C*": 3}, "sunlight_absorbed_by_an_opaque_piece_percent": 45, "daylight_through_a_10_nm_film_percent": 27, "width_of_hyperbolic_range_eV": 0.0, "absorption_of_a_small_sphere_in_water_um2_per_um3": {"400 to 700 nm": 14, "700 to 1350 nm": 10}, "mean_interband_ε2_from_800_to_2500_nm": 11}, "structure": {"cell": {"a": 2.98, "c": 6.47}, "sites": [["Ru", "2g", 0, 0, 0.2875], ["In", "1c", 0.5, 0.5, 0], ["Si", "1d", 0.5, 0.5, 0.5]], "relaxed_in": "r²SCAN", "starting_structure": "a calculated one from the Alexandria database"}, "ground_state": {"method": "r²SCAN", "program": "dft", "energy_above_hull_meV_per_atom": 62, "magnetic_order": "none"}, "notes_on_the_results": {"notes": ["The free electrons' plasma energy is 5.83 eV (6.2 across c and 4.9 along c). The plasmon is given for light polarised across c, where the crystal conducts best. That polarisation's ε₁ first rises through zero at 1.60 eV, but with an ε₂ of 7.1 that is too damped to count as a plasmon. The lowest zero that is sharp, or has little loss, is the plasmon at 20.55 eV.", "Up to 8 eV, the mean ε₂ of the transitions between bands has local peaks of 17 at 2.2 eV and 13 at 7.2 eV. For light polarised across c, the ε₂ of the transitions between bands is already over 1 at 0.3 eV, the lowest energy that is looked at, so no onset is given. A clear window, in which it stays under 1 just above the plasmon, is looked for only where the plasmon lies under 5 eV.", "At 633 nm, by axis, ε is 6.9 + 10i across c and 9.5 + 20i along c. Depending on the polarisation, it reflects 37% across c and 49% along c, a contrast of 12 points.", "Between 0.5 and 5 eV, a small sphere of it in water absorbs with its most prominent peak at 1.49 eV, where its cross-section for each volume is 18 μm² per μm³ and ε is −3.3 + 6.7i for the polarisation that absorbs most. By 5 eV that cross-section has risen further, to 43. The sphere's plasmon needs ε₁ near −3.5 and a small ε₂.", "From 3.77 eV to 4.31 eV, ε₁ is negative for one polarisation and positive for another, and that is the widest of several such stretches. But to count as hyperbolic it has to be larger in size than ε₂ in both, and no such range is 0.05 eV wide. Within that stretch it comes nearest at 4.12 eV, where ε is 2.2 + 10i across c and −1.4 + 9.3i along c."]}, "run_times": {"this_property": ["r²SCAN single point with independent-particle optics (4 atoms, 1,000 k-points, 55 bands, k·p interpolation between the k-points): 95 s on 4 vCPUs (Intel Xeon)."]}}